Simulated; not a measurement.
{"formula": "CsBC3BrF9", "space_group": "P2_13", "property": "phonon spectrum", "method": {"name": "harmonic phonons by finite displacements in r²SCAN", "program": "The DFT code for the forces and phonopy 4.13 for the interpolation, with our own scripts for the force constants and sums", "known_error": "In our tests of r²SCAN on insulators without moments, the highest optical frequency at Γ, without any longitudinal shift, was typically 1.3% from the measured one (91 crystals) and the entropy at 298 K 1.2% (62), with nine in ten within about 6 and 4%, but one soft polar mode was 30% too low."}, "notes": ["The force constants are from frozen waves at 4 distinct wavevectors, on a superlattice that is at least 19 Å across.", "The LO–TO splitting is from Born charges and ε∞ found by perturbation theory with r²SCAN.", "The optical frequencies at Γ are without the shift of the longitudinal modes.", "The sums over the modes are given whether or not the crystal survives to each temperature, and leave out anharmonicity and thermal expansion.", "An instability between the calculated wavevectors could be missed, as could a weak one to a uniform strain.", "The Debye temperature is that of a Debye spectrum with the same mean frequency, and can lie far from the usual one, which rests on the sound waves.", "The dispersion's lines are in the reciprocal axes of the conventional cell, and run from Γ up to the wave that doubles the primitive cell. A point with * is interpolated, which is least sure for the lowest branches, and can make a real mode imaginary. At ζ = 0 the longitudinal modes have their shift for that direction. Only the lowest and the highest modes are listed, and … stands for the rest.", "The remaining notes are on the crystal's structure and ground state.", "The gap of a halide in r²SCAN is typically 25 to 35% too narrow, by our tests."], "caution": "Some of these results are doubtful; see the notes after them.", "structure": {"cell": {"a": 9.842}, "sites": [["Cs", "4a", 0.048, 0.048, 0.048], ["B", "4a", 0.5096, 0.5096, 0.5096], ["C", "12b", 0.0129, 0.9278, 0.6433], ["Br", "4a", 0.6297, 0.6297, 0.6297], ["F", "12b", 0.0094, 0.7361, 0.9507], ["F", "12b", 0.051, 0.3054, 0.8472], ["F", "12b", 0.0933, 0.193, 0.3599]], "relaxed_in": "r²SCAN", "starting_structure": "a measured one from the Crystallography Open Database"}, "values": {"has_imaginary_modes": null, "highest_frequency_cm-1": 1267, "optical_frequencies_at_gamma_cm-1": [24, 24, 24, 25, 28, 28, 35, 35, 35, 39, 39, 39, 39, 42, 42, 42, 46, 46, 46, 46, 46, 46, 49, 49, 49, 59, 60, 60, 60, 63, 63, 64, 64, 64, 72, 72, 72, 73, 73, 74, 74, 74, 76, 76, 76, 114, 114, 114, 116, 116, 116, 116, 116, 139, 139, 139, 140, 155, 155, 155, 155, 155, 158, 158, 158, 253, 253, 253, 254, 258, 258, 258, 258, 272, 272, 272, 273, 273, 273, 273, 273, 295, 296, 296, 296, 309, 309, 310, 310, 310, 311, 311, 311, 509, 509, 509, 509, 514, 514, 514, 514, 514, 515, 515, 515, 519, 519, 519, 519, 533, 533, 533, 533, 533, 533, 534, 534, 680, 680, 680, 680, 680, 682, 682, 682, 708, 708, 708, 708, 804, 806, 806, 806, 885, 885, 885, 885, 885, 889, 889, 889, 994, 994, 994, 1000, 1016, 1016, 1021, 1021, 1021, 1027, 1027, 1027, 1061, 1061, 1064, 1074, 1074, 1074, 1077, 1077, 1077, 1085, 1085, 1085, 1256, 1256, 1256, 1256, 1256, 1257, 1257, 1257, 1257, 1262, 1262, 1262], "highest_longitudinal_frequency_at_gamma_cm-1": 1267, "frequencies_at_zone_boundary_cm-1": {"X": [16, 16, 17, 17, 28, 28, 30, 30, 34, 34, 36, 36, 38, 38, 40, 40, 41, 41, 43, 43, 45, 45, 46, 46, 51, 51, 56, 56, 58, 58, 59, 59, 61, 61, 65, 65, 66, 66, 71, 71, 73, 73, 75, 75, 76, 76, 78, 78, 114, 114, 115, 115, 116, 116, 117, 117, 139, 139, 139, 139, 155, 155, 156, 156, 156, 156, 157, 157, 253, 253, 254, 254, 258, 258, 258, 258, 273, 273, 273, 273, 273, 273, 273, 273, 296, 296, 296, 296, 310, 310, 310, 310, 311, 311, 311, 311, 509, 509, 509, 509, 514, 514, 514, 514, 515, 515, 515, 515, 519, 519, 520, 520, 533, 533, 533, 533, 533, 533, 534, 534, 680, 680, 680, 680, 682, 682, 682, 682, 708, 708, 709, 709, 805, 805, 809, 809, 885, 885, 886, 886, 888, 888, 892, 892, 993, 993, 997, 997, 1018, 1018, 1021, 1021, 1024, 1024, 1029, 1029, 1060, 1060, 1067, 1067, 1071, 1071, 1080, 1080, 1083, 1083, 1100, 1100, 1256, 1256, 1256, 1256, 1258, 1258, 1258, 1258, 1260, 1260, 1265, 1265], "M": [21, 21, 25, 25, 27, 27, 30, 30, 34, 34, 35, 35, 40, 40, 40, 40, 42, 42, 44, 44, 48, 48, 48, 48, 51, 51, 52, 52, 59, 59, 60, 60, 63, 63, 63, 63, 66, 66, 69, 69, 74, 74, 75, 75, 76, 76, 76, 76, 114, 114, 115, 115, 116, 116, 117, 117, 139, 139, 139, 139, 155, 155, 155, 155, 156, 156, 157, 157, 253, 253, 253, 253, 258, 258, 258, 258, 272, 272, 273, 273, 273, 273, 273, 273, 296, 296, 296, 296, 310, 310, 310, 310, 310, 310, 311, 311, 509, 509, 509, 509, 514, 514, 514, 514, 515, 515, 515, 515, 519, 519, 520, 520, 533, 533, 533, 533, 533, 533, 534, 534, 680, 680, 680, 680, 682, 682, 682, 682, 708, 708, 709, 709, 805, 805, 809, 809, 885, 885, 886, 886, 889, 889, 891, 891, 995, 995, 995, 995, 1018, 1018, 1020, 1020, 1026, 1026, 1027, 1027, 1062, 1062, 1067, 1067, 1068, 1068, 1080, 1080, 1084, 1084, 1100, 1100, 1255, 1255, 1256, 1256, 1257, 1257, 1258, 1258, 1263, 1263, 1264, 1264], "R": [26, 26, 26, 26, 29, 29, 29, 29, 35, 35, 35, 35, 40, 40, 40, 40, 42, 42, 42, 42, 48, 48, 48, 48, 55, 55, 55, 55, 60, 60, 60, 60, 61, 61, 61, 61, 66, 66, 66, 66, 75, 75, 75, 75, 76, 76, 76, 76, 114, 114, 114, 114, 116, 116, 116, 116, 139, 139, 139, 139, 155, 155, 155, 155, 157, 157, 157, 157, 253, 253, 253, 253, 258, 258, 258, 258, 272, 272, 272, 272, 273, 273, 273, 273, 296, 296, 296, 296, 310, 310, 310, 310, 311, 311, 311, 311, 509, 509, 509, 509, 514, 514, 514, 514, 515, 515, 515, 515, 519, 519, 519, 519, 533, 533, 533, 533, 534, 534, 534, 534, 680, 680, 680, 680, 682, 682, 682, 682, 708, 708, 708, 708, 807, 807, 807, 807, 885, 885, 885, 885, 891, 891, 891, 891, 996, 996, 996, 996, 1019, 1019, 1019, 1019, 1023, 1023, 1023, 1023, 1066, 1066, 1066, 1066, 1076, 1076, 1076, 1076, 1091, 1091, 1091, 1091, 1255, 1255, 1255, 1255, 1256, 1256, 1256, 1256, 1265, 1265, 1265, 1265]}, "dispersion_cm-1": {"(ζ, 0, 0)": {"ζ = 0": [0, 0, 0, 24, 24, 24, 25, 28, 28, 35, 35, 35, 39, 39, 39, 40, 41, 41, 41, 46, 46, 46, 46, 46, 47, 49, 49, 51, "…", 1257, 1257, 1257, 1257, 1262, 1262, 1262, 1267], "ζ = 1/4*": [9, 9, 17, 21, 24, 26, 29, 29, 31, 34, 34, 36, 38, 38, 39, "…", 1258, 1258, 1261, 1261, 1263, 1267], "ζ = 1/2": [16, 16, 17, 17, 28, 28, 30, 30, 34, 34, 36, 36, 38, 38, 40, 40, 41, 41, 43, 43, 45, 45, 46, 46, 51, 51, 56, 56, 58, 58, "…", 1256, 1256, 1258, 1258, 1258, 1258, 1260, 1260, 1265, 1265]}, "(ζ, ζ, 0)": {"ζ = 0": [0, 0, 0, 24, 24, 24, 25, 28, 28, 35, 35, 35, 39, 39, 39, 40, 41, 41, 41, 46, 46, 46, 46, 46, 47, 49, 49, 51, "…", 1257, 1257, 1257, 1257, 1262, 1262, 1262, 1267], "ζ = 1/4*": [12, 13, 22, 24, 25, 27, 29, 30, 32, 33, 35, 36, 37, 39, 39, "…", 1259, 1261, 1263, 1263, 1266], "ζ = 1/2": [21, 21, 25, 25, 27, 27, 30, 30, 34, 34, 35, 35, 40, 40, 40, 40, 42, 42, 44, 44, 47, 47, 48, 48, 51, 51, 52, 52, 59, 59, "…", 1256, 1256, 1257, 1257, 1258, 1258, 1263, 1263, 1264, 1264]}, "(ζ, ζ, ζ)": {"ζ = 0": [0, 0, 0, 24, 24, 24, 25, 28, 28, 35, 35, 35, 39, 39, 39, 40, 41, 41, 41, 46, 46, 46, 46, 46, 47, 49, 49, 51, "…", 1257, 1257, 1257, 1257, 1262, 1262, 1262, 1267], "ζ = 1/4*": [15, 16, 23, 25, 27, 28, 31, 31, 32, 33, 35, 35, 37, 39, 40, "…", 1258, 1262, 1263, 1264, 1266], "ζ = 1/2": [26, 26, 26, 26, 29, 29, 29, 29, 35, 35, 35, 35, 40, 40, 40, 40, 42, 42, 42, 42, 48, 48, 48, 48, 55, 55, 55, 55, 60, 60, 60, 60, 61, 61, 61, 61, 66, 66, 66, 66, 75, 75, 75, 75, 76, 76, 76, 76, 114, 114, 114, 114, 116, 116, 116, 116, 139, 139, 139, 139, "…", 1076, 1076, 1076, 1076, 1091, 1091, 1091, 1091, 1255, 1255, 1255, 1255, 1256, 1256, 1256, 1256, 1265, 1265, 1265, 1265]}}, "density_of_states": {"bin_width_cm-1": 100, "percent_of_modes": [27, 11, 11, 4, 0, 13, 4, 2, 7, 2, 11, 0, 7]}, "mean_frequency_cm-1": 469, "mean_frequency_by_element_cm-1": {"Cs": 51, "B": 843, "C": 922, "Br": 116, "F": 361}, "debye_temperature_of_the_mean_frequency_K": 899, "widest_gap_cm-1": 198, "branch_groups": [{"branches": 48, "range_cm-1": [0, 81], "kinetic_energy_percent": {"F": 58, "Cs": 25, "Br": 11}}, {"branches": 8, "range_cm-1": [114, 117], "kinetic_energy_percent": {"F": 66, "Br": 29}}, {"branches": 4, "range_cm-1": [139, 140], "kinetic_energy_percent": {"F": 67, "Br": 29}}, {"branches": 8, "range_cm-1": [155, 158], "kinetic_energy_percent": {"F": 74, "Br": 16}}, {"branches": 8, "range_cm-1": [253, 258], "kinetic_energy_percent": {"F": 73, "Br": 18}}, {"branches": 8, "range_cm-1": [272, 273], "kinetic_energy_percent": {"F": 90}}, {"branches": 4, "range_cm-1": [295, 296], "kinetic_energy_percent": {"F": 85}}, {"branches": 8, "range_cm-1": [309, 311], "kinetic_energy_percent": {"F": 92}}, {"branches": 16, "range_cm-1": [509, 520], "kinetic_energy_percent": {"F": 91}}, {"branches": 8, "range_cm-1": [533, 534], "kinetic_energy_percent": {"F": 92}}, {"branches": 8, "range_cm-1": [680, 683], "kinetic_energy_percent": {"F": 76, "C": 13, "B": 11}}, {"branches": 4, "range_cm-1": [708, 709], "kinetic_energy_percent": {"F": 79, "C": 11}}, {"branches": 4, "range_cm-1": [804, 811], "kinetic_energy_percent": {"B": 72, "F": 27}}, {"branches": 8, "range_cm-1": [885, 894], "kinetic_energy_percent": {"B": 54, "F": 40}}, {"branches": 4, "range_cm-1": [993, 1000], "kinetic_energy_percent": {"C": 74, "F": 26}}, {"branches": 8, "range_cm-1": [1016, 1030], "kinetic_energy_percent": {"C": 76, "F": 24}}, {"branches": 12, "range_cm-1": [1059, 1108], "kinetic_energy_percent": {"C": 79, "F": 20}}, {"branches": 12, "range_cm-1": [1255, 1267], "kinetic_energy_percent": {"C": 71, "B": 17, "F": 12}}], "zero_point_energy_meV_per_atom": 87.1, "vibrational_free_energy_meV_per_atom": {"50 K": 86, "100 K": 82, "200 K": 66, "298 K": 43, "600 K": -58, "1000 K": -243}, "vibrational_entropy_J_per_K_mol_atoms": {"50 K": 5.6, "100 K": 11.2, "200 K": 19.2, "298 K": 25.2, "600 K": 38.5, "1000 K": 50.0}, "isochoric_heat_capacity_J_per_K_mol_atoms": {"50 K": 6.5, "100 K": 9.6, "200 K": 13.6, "298 K": 16.5, "600 K": 21.4, "1000 K": 23.4}, "isochoric_specific_heat_at_298_K_J_per_g_K": 0.575, "mean_on_site_force_constant_N_per_m": {"Cs": 24, "B": 503, "C": 697, "Br": 100, "F": 248}, "rms_displacement_along_one_axis_at_298_K_Å": null, "rms_displacement_along_one_axis_at_0_K_Å": null}, "ground_state": {"method": "r²SCAN", "program": "dft", "energy_above_hull_meV_per_atom": 368, "magnetic_order": "none"}, "notes_on_the_results": {"notes": ["The zone's boundary is listed only where a wave doubles the cell. The softest mode there has 43% of its kinetic energy on F, 33% on Cs and 14% on Br, and moves the atoms mostly across the wavevector.", "A mode at Γ or on the zone's boundary is too soft, beside the calculation's noise, to be sure of its frequency or that it's real, so the displacements are unsettled and may be far off, and the sums at 50 to 200 K are less sure than the rest."]}, "run_times": {"this_property": ["r²SCAN single point (60 atoms, 16 k-points): 52 s on 4 vCPUs (Intel Xeon).", "r²SCAN single point, 135 runs: from 23 s (60 atoms, 16 k-points) to 2.6 min (120 atoms, 8 k-points) on 16 vCPUs (Intel Xeon), summing to 2.6 h.", "r²SCAN DFPT permittivity and Born charges with their ground state (60 atoms, 3×3×3 k-mesh, further k-points of its own for the field's response): 50 s on 16 vCPUs (Intel Xeon).", "phonopy, phonon spectrum and thermal properties from given force constants (60 atoms): 9 s on 4 vCPUs (AMD EPYC).", "phonopy, phonon density of states from given force constants (60 atoms): 3 s on 4 vCPUs (AMD EPYC).", "phonopy, phonon dispersion from given force constants (60 atoms): 4 s on 4 vCPUs (AMD EPYC).", "Together these used 42 vCPU-hours."]}}